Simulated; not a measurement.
{"formula": "ZrCuAgZn", "space_group": "F-43m", "property": "optical response and colour of a metal", "method": {"name": "r²SCAN", "program": "dft", "known_error": "In our tests on 21 metals, its reflectance near 633 nm missed the measured one by 4 percentage points in the median, but by 19 to 28 in copper, TiN and AuAl₂, and in an earlier test by 38 in VN."}, "notes": ["The spectrum is that of independent particles, without local fields or spin–orbit coupling. The free electrons' damping isn't calculated, but taken as 0.1 eV. The transitions between bands are smeared by 0.1 eV, and their lifetimes, which would smooth peaks and dips, are left out.", "A reflectance is a flat surface's at normal incidence, and the colour is that of its mirror reflection in daylight. They and ε are means over polarisations. The film is free-standing and has that mean ε, and the sunlight is AM1.5G. The sphere is far smaller than the wavelength, and a value for a range is a mean over photon energy. The dip is the lowest clear local minimum from 390 to 750 nm, and its place is only rough.", "r²SCAN puts the filled d bands of Cu and Ag too high, so any transitions from them begin too low, in a true metal by some tenths of an eV.", "The lowest plasmon is taken as the first energy at which ε₁ rises through zero with an ε₂ under 2, or under 5 if that zero is sharp. The strongest peak of energy loss can lie far higher. Over 8 eV ε₁ often grazes zero, so the plasmon can be many eV wide, and another zero could have counted. Its energy hasn't been tested against measurement."], "structure": {"cell": {"a": 6.376}, "sites": [["Zr", "4a", 0, 0, 0], ["Cu", "4c", 0.25, 0.25, 0.25], ["Ag", "4d", 0.75, 0.75, 0.75], ["Zn", "4b", 0.5, 0.5, 0.5]], "relaxed_in": "r²SCAN", "starting_structure": "a calculated one from the Open Quantum Materials Database"}, "values": {"unscreened_plasma_energy_of_free_electrons_eV": 4.39, "lowest_plasmon_eV": 13.69, "interband_onset_eV": null, "reflectance_percent": {"450 nm": 43, "550 nm": 41, "633 nm": 47, "650 nm": 49}, "permittivity_at_633_nm": {"ε1": -0.45, "ε2": 13}, "dip_in_reflectance": {"wavelength_nm": 540, "reflectance_percent": 41}, "interband_ε2": {"0.5 eV": 23, "0.75 eV": 34, "1 eV": 29, "1.25 eV": 24, "1.5 eV": 19, "2 eV": 12, "3 eV": 9.1, "5 eV": 15}, "plasmonic_quality_−ε1/ε2_at_633_nm": 0.03, "colour_CIELAB": {"L*": 71, "a*": 3, "b*": 0, "C*": 3}, "sunlight_absorbed_by_an_opaque_piece_percent": 47, "daylight_through_a_10_nm_film_percent": 35, "absorption_of_a_small_sphere_in_water_um2_per_um3": {"400 to 700 nm": 18, "700 to 1350 nm": 6.7}, "mean_interband_ε2_from_800_to_2500_nm": 27}, "ground_state": {"method": "r²SCAN", "program": "dft", "energy_above_hull_meV_per_atom": 95, "magnetic_order": "none"}, "notes_on_the_results": {"notes": ["The mean ε₁ first rises through zero at 1.99 eV, but with an ε₂ of 13 that is too damped to count as a plasmon. The lowest zero that is sharp, or has little loss, is the plasmon at 13.69 eV.", "Up to 8 eV, the mean ε₂ of the transitions between bands has local peaks of 34 at 0.8 eV, 14 at 3.9 eV, 15 at 5.1 eV and 5.6 at 7.5 eV. It is already over 1 at 0.3 eV, the lowest energy that is looked at, so no onset is given. A clear window, in which it stays under 1 just above the plasmon, is looked for only where the plasmon lies under 5 eV.", "Between 0.5 and 5 eV, a small sphere of it in water absorbs with its most prominent peak at 4.64 eV, where its cross-section for each volume is 43 μm² per μm³ and ε is 0.41 + 10i. The sphere's plasmon needs ε₁ near −3.5 and a small ε₂."]}, "run_times": {"this_property": ["r²SCAN single point with independent-particle optics (4 atoms, 1,024 k-points, 58 bands, k·p interpolation between the k-points): 27 s on 4 vCPUs (Intel Xeon)."]}}